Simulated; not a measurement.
{"formula": "BaPdCu5P2", "space_group": "P4/mmm", "property": "relaxed structure and formation energy", "method": {"name": "r²SCAN", "program": "dft", "known_error": "On compounds other than oxides and halides in our tests, it missed measured formation enthalpies by 0.06 eV per atom and volumes by 1.6% on average. Its competing phases and elements may have used any of our builds. Put on one zero, their energies agreed within 0.13 meV per atom in nine of ten, but about one magnetic run in fifty ended in another state."}, "notes": ["A learned potential took the relaxation's first steps, and DFT finished it. No distortion of lower symmetry was looked for, except any that an order of spins or orbitals brings, so the crystal may be unstable against one.", "The hull is built from a list of measured and predicted phases of these elements, in the same method. Most of those were relaxed by a learned potential and then loosely by DFT, which in a few left the potential's cell as it was.", "In our tests the cohesive energies of 22 transition metals missed by 0.4 eV per atom on average, and a compound carries its elements' errors in proportion.", "The states at the Fermi level are averaged over about 0.1 eV.", "A label such as Cu1 counts that element's sites, in the structure's order.", "Our list of phases has no other structure of this formula, so none was compared."], "structure": {"cell": {"a": 4.165, "c": 8.604}, "sites": [["Ba", "1a", 0, 0, 0], ["Pd", "1b", 0, 0, 0.5], ["Cu", "1d", 0.5, 0.5, 0.5], ["Cu", "4i", 0, 0.5, 0.3229], ["P", "2h", 0.5, 0.5, 0.215]], "relaxed_in": "r²SCAN", "before_relaxation": {"source": "a calculated one, made by putting other elements into a structure from the Materials Project or the Crystallography Open Database and relaxing it with the learned potential PET-OMat", "space_group": "P4/mmm", "cell": {"a": 4.159, "c": 8.678}, "sites": [["Ba", "1a", 0, 0, 0], ["Pd", "1b", 0, 0, 0.5], ["Cu", "1d", 0.5, 0.5, 0.5], ["Cu", "4i", 0, 0.5, 0.318], ["P", "2h", 0.5, 0.5, 0.2062]]}}, "values": {"formation_energy_eV_per_atom": -0.405, "energy_above_hull_meV_per_atom": 37, "cohesive_energy_eV_per_atom": 4.0, "band_gap_eV": 0.0, "states_at_fermi_level_per_eV_per_atom": 0.36, "unenhanced_sommerfeld_coefficient_mJ_per_K2_per_mol_of_atoms": 0.86, "density_g_per_cm3": 6.94, "volume_Å3_per_atom": 16.58, "magnetic_order": "none", "dimensions_of_bonding": 3, "is_polar": false, "nearest_neighbours_Å": {"Cu–P": 2.28, "Pd–Cu": 2.58, "Ba–Cu": 3.47}, "neighbours": {"Ba": "8 Cu at 3.47 Å, 8 P at 3.48 Å and 4 Ba at 4.16 Å [BaP₈ cube]", "Pd": "12 Cu (8 at 2.58 and 4 at 2.94 Å) [distorted cuboctahedron]", "Cu1": "2 P at 2.45 Å, 8 Cu at 2.58 Å and 4 Pd at 2.94 Å", "Cu2": "2 P at 2.28 Å (132° apart), 2 Pd at 2.58 Å, 2 Cu at 2.58 Å and 2 Ba at 3.47 Å [5 more Cu at 2.94 to 3.05 Å]", "P": "5 Cu (4 at 2.28 and 1 at 2.45 Å) and 4 Ba at 3.48 Å"}, "lowest_mixture_of_other_formulas": [{"formula": "BaCu4P2", "space_group": "Cmmm", "share_of_atoms": 0.389, "formation_energy_eV_per_atom": -0.491, "structure_is_from": "OQMD"}, {"formula": "Cu", "share_of_atoms": 0.333}, {"formula": "BaPd2P2", "space_group": "P4/mmm", "share_of_atoms": 0.278, "formation_energy_eV_per_atom": -0.903, "structure_is_from": "the Materials Project"}], "energy_above_that_mixture_meV_per_atom": 37}, "notes_on_the_results": {"notes": ["Through its 8 P, Ba shares faces with 4 Ba, and edges with 4 Ba. That count leaves out Pd and Cu.", "The formation energy is relative to bcc Ba, fcc Pd (ferromagnetic in r²SCAN, unlike the real metal; the moments lower that metal by about 10 meV per Pd atom), fcc Cu and black P (measured enthalpies usually start from red P or else from white P, which lies higher).", "No lower state came from starting with parallel spins."]}, "run_times": {"relaxation_and_ground_state": ["The learned potential PET-MAD, first guess at the structure, which DFT may not use (9 atoms): 14 s on 4 vCPUs (AMD EPYC).", "r²SCAN single point, 5 runs (9 atoms): from 10 s (216 k-points, light settings) to 19 s (576 k-points) on 4 vCPUs, summing to 70 s.", "r²SCAN relaxation (9 atoms, 294 k-points, 5 steps): 26 s on 4 vCPUs (AMD EPYC).", "r²SCAN single point with band energies (9 atoms, 294 k-points, bands at 158 k-points): 14 s on 16 vCPUs (AMD EPYC).", "Together these used 11 vCPU-minutes."]}}